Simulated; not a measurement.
{"formula": "K3PuF6", "space_group": "P2_1/c", "property": "magnetic ground state among collinear orders", "method": {"name": "r²SCAN", "program": "dft", "known_error": "On compounds of Ce, Yb and the actinides in our tests, it told rightly whether a magnet has a net moment or is an antiferromagnet in 29 of 41, and gave moments to 30 of 43 that have no magnetic order."}, "notes": ["The moments are spins alone, and a site's is that within a sphere whose radius is about 0.4 of its atom's shortest bond.", "The values with spin–orbit coupling rest on a further run, with no atom moved and the spins started along c. All the others leave it out. A small change in an actinide's spin doesn't show that the coupling matters little.", "A partly filled 5f shell has several states in r²SCAN, and a calculation can end in one that is up to 0.1 eV per atom above the lowest, with another gap and another ranking of the magnetic orders.", "The moments on plutonium are the spins alone, without the orbital moment, which opposes the spin and is usually as large or larger. The real moments on plutonium, and their order, may be quite different, or they may vanish. With five 5f electrons plutonium's real moment is about 1 μB at most, and with six it is zero, so a larger spin here doesn't mean a larger real moment.", "r²SCAN puts the filled 5f levels of plutonium too high and the empty ones too low, so the real gap may be much wider than r²SCAN's, as it was by 1.5 to 2 eV in our tests of three dioxides.", "With spin–orbit coupling a gap in r²SCAN is usually too narrow, so it needn't be nearer the real one than the gap without."], "caution": "Some of these results are doubtful; see the notes after them.", "structure": {"cell": {"a": 6.448, "b": 6.66, "c": 10.852, "beta": 123.51}, "sites": [["K", "2a", 0, 0, 0], ["K", "4e", 0.2136, 0.054, 0.7334], ["Pu", "2d", 0.5, 0, 0.5], ["F", "4e", 0.1626, 0.1744, 0.4554], ["F", "4e", 0.2284, 0.7281, 0.4107], ["F", "4e", 0.4016, 0.0784, 0.2697]], "relaxed_in": "r²SCAN", "starting_structure": "a calculated one from the Alexandria database"}, "values": {"magnetic_order": "ferromagnetic", "kind_of_order_is_decided_in_this_method": false, "net_moment_μB_per_formula_unit": 5.0, "magnetisation_T": 0.3, "site_moments_μB": {"Pu": 4.37}, "with_spin_orbit": {"sizes_of_spin_moments_μB": {"Pu": 4.21}, "net_spin_moment_μB_per_formula_unit": 4.86}, "without_it_on_the_same_k_points": {"sizes_of_spin_moments_μB": {"Pu": 4.37}, "net_spin_moment_μB_per_formula_unit": 5.0}, "list_of_orders": [{"order": "parallel spins", "energy_meV_per_magnetic_atom": 0}, {"order": "spins opposed in half of the Pu–Pu pairs at 6.37 Å, none at 6.45 Å and all at 6.66 Å", "energy_meV_per_magnetic_atom": 0.0}, {"order": "spins opposed in none of the Pu–Pu pairs at 6.37 Å, all at 6.45 Å and none at 6.66 Å", "energy_meV_per_magnetic_atom": 0.0}, {"order": "spins opposed in half of the Pu–Pu pairs at 6.37 Å, none at 6.45 Å and none at 6.66 Å", "energy_meV_per_magnetic_atom": 0.0}, {"order": "spins opposed in all of the Pu–Pu pairs at 6.37 Å, none at 6.45 Å and none at 6.66 Å", "energy_meV_per_magnetic_atom": 0.1}]}, "ground_state": {"method": "r²SCAN", "program": "dft", "energy_above_hull_meV_per_atom": 37}, "notes_on_the_results": {"notes": ["By their coarse meshes of k-points, the list's energies can be several meV off.", "The lowest orders that were compared lie within 1 meV per magnetic atom of each other, so in this method the crystal would order only below about 10 K, if at all, unless other pairs of spins couple more strongly.", "The magnetic order is undecided, since the lowest states are too close to rank with confidence. One of them has opposed spins and no net moment, and the values are for another.", "This is the lowest state found from eight collinear starts. The list's distances and energies, per Pu, are from rougher runs with fewer k-points, on the structure relaxed from parallel spins. The list leaves out further states, from 0.0 up."]}}